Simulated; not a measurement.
{"formula": "Li2PbThSe4", "space_group": "P2/m", "property": "electric field gradients and quadrupole couplings", "method": {"name": "r²SCAN+rVV10", "program": "our DFT code", "known_error": "In our tests on 74 crystals, 83 quadrupole couplings of various elements lay typically 10% from the measured ones, and within 25% four times in five, though small ones can be far off."}, "notes": ["The gradients are for atoms at rest. Vzz is the tensor's principal value of largest size. A coupling is the size of eQVzz/h, for the isotope's tabulated quadrupole moment Q (Stone, IAEA, INDC(NDS)-0833, 2021). A site's number counts its element's sites in the structure's order.", "Spin–orbit coupling is left out, which can move the gradients at and beside Pb and Th. In our tests it moved some heavy elements' by next to nothing, and Bi's in Bi₂Se₃ by over half.", "We haven't compared a gradient at Pb and Th with measurement, so the known error doesn't cover it."], "caution": "Some of these results are doubtful; see the notes after them.", "structure": {"cell": {"a": 6.873, "b": 4.225, "c": 7.35, "beta": 110.06}, "sites": [["Li", "1a", 0, 0, 0], ["Li", "1f", 0, 0.5, 0.5], ["Pb", "1e", 0.5, 0.5, 0], ["Th", "1g", 0.5, 0, 0.5], ["Se", "2m", 0.2367, 0, 0.731], ["Se", "2n", 0.2395, 0.5, 0.2582]], "relaxed_in": "r²SCAN+rVV10", "starting_structure": "a calculated one from the Alexandria database"}, "values": {"sites": {"Li1": {"Vzz_1e21_V_per_m2": -0.042, "asymmetry": 0.7, "Vzz_axis": "at 71° to its shortest bond (to Se)", "isotope": "7Li", "quadrupole_coupling_size_MHz": 0.04, "highest_NQR_line_MHz": 0.022}, "Li2": {"Vzz_1e21_V_per_m2": 0.025, "asymmetry": 0.92, "Vzz_axis": "at 23° to its shortest bond (to Se)", "isotope": "7Li", "quadrupole_coupling_size_MHz": 0.024, "highest_NQR_line_MHz": 0.014}, "Pb": {"Vzz_1e21_V_per_m2": 6.21, "asymmetry": 0.24}, "Th": {"Vzz_1e21_V_per_m2": -12.8, "asymmetry": 0.79, "isotope": "229Th", "quadrupole_coupling_size_MHz": 965, "highest_NQR_line_MHz": 264}, "Se1": {"Vzz_1e21_V_per_m2": -8.18, "asymmetry": 0.09}, "Se2": {"Vzz_1e21_V_per_m2": 4.64, "asymmetry": 0.04}}}, "ground_state": {"method": "r²SCAN+rVV10", "program": "our DFT code", "energy_above_hull_meV_per_atom": 39, "magnetic_order": "none"}, "repeats": [{"of": "a calculation of field gradients", "report": ["Electric field gradients at Li, by VASP in r²SCAN+rVV10, for the crystal at rest. Vzz is the tensor's principal value of largest size, in 10²¹ V/m², and η its asymmetry. C_Q is the size of eQVzz/h, for ⁷Li, which has spin 3/2 and Q = −40 mb. Every atom is held where it was in our DFT code's calculation of the field gradients.", "Li1: Vzz = −0.037 at 71° to its shortest bond (to Se) and η = 0.68, so ⁷Li has C_Q = 0.036 MHz and its NQR line at 0.019 MHz.", "Li2: Vzz = −0.021 along b and η = 0.90, so ⁷Li has C_Q = 0.021 MHz and its NQR line at 0.012 MHz.", "Of these sites Li1 counts, since its gradient is the largest.", "Vzz at other sites: Pb +5.18, Th −10.4 (with η = 0.84, so of unsure sign), Se1 −7.86, Se2 +4.40.", "Spin–orbit coupling is left out, which can move the gradients at and beside Pb and Th.", "In our tests in r²SCAN, gradients of under 10²¹ V/m² differed between the two codes by 0.09 × 10²¹ or more at one site in ten.", "The number of sites follows from the structure, which the repeat holds, so it isn't checked."]}], "notes_on_the_results": {"notes": ["Where the asymmetry is near 1, Vzz's sign and axis say little.", "The remaining notes are on the crystal's structure and ground state.", "Spin–orbit coupling narrows the gap in r²SCAN+rVV10 little, if at all. In our tests on such compounds of Pb, Bi or Po, that gap was typically 20 to 30% narrower than HSE06's, which may itself be too wide."]}, "run_times": {"this_property": ["Our DFT code, r²SCAN+rVV10 single point with electric field gradients (8 atoms, 200 k-points): 30 s on 4 vCPUs (Intel Xeon)."]}}